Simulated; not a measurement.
{"formula": "Ge", "space_group": "Fd-3m", "property": "a dopant's or impurity's charge states, levels and formation energy", "of": {"defect": "interstitial Ar"}, "series": ["Guests between the atoms in Ge (Fd-3m)", "Ar between the atoms in different crystals"], "results": {"r²SCAN": {"method": {"name": "r²SCAN supercell at one k-point, searched from several starting structures in PBEsol, corrected for its size, and set against HSE06's band edges, with the energies of the states that are stable or nearly so from a larger supercell of 128 atoms at four k-points", "program": "VASP 6.6.1 for the supercells and the alignment of the band edges, and our DFT code for the host's permittivities, gap in HSE06 and competing phases, with our own scripts for the search, the relaxations and the size correction", "known_error": "As it's run here, against 10 measured levels of interstitials (all in Si or Ge), this method was 0.08 eV off on average, or 7% of the gap (18% at worst), where guessing mid-gap is 27% off. Any that it didn't find in the gap (2) count as at its edge. That passed our mark. For impurities of all sorts it missed our pass mark in Ge, since it lacked over a fifth of the levels and it often mistook the change from one guest to another: 29 levels were 24% of the gap off on average, and mostly too high. The tests of the method as it's run here weren't blind: the calculation, and our rules for which values count, were refined after results on those cases had been seen, though nothing was fitted to them. Formation energies were checked only for 8 interstitial 3d metals in Si, and were 0.43 eV (16%) from measured ones on average, and mostly too low.", "formation_energies": "They are VASP's, all lowered by 0.02 eV, which is our DFT code's difference from it on single points at a charge of 0, each with its own elements. That is because VASP's PAW files here are lighter."}, "values": {"host_band_gap_in_HSE06_eV": 0.76, "stable_charges": [0], "transition_levels": [], "formation_energy_with_fermi_level_at_valence_band_top_eV": {"0": 5.18}, "formation_energy_with_fermi_level_in_mid_gap_eV": 5.18, "growth_for_these_energies": {"favours_the_defect": "most", "chemical_potentials_from_elements_at_0_K_eV": {"Ar": 0.0}, "in_equilibrium_with": ["elemental Ar"]}}, "bader_charges": {"method": "Bader's partition of r²SCAN's density in our DFT code, on VASP's structures and spins, in units of e. They are usually much smaller than formal charges.", "by_the_cell's_charge": {"0": {"guest": -0.19, "nearest_neighbours": [{"element": "Ge", "count": 10, "mean_charge": 0.03, "in_the_perfect_crystal": 0.0}]}}}, "second_code": {"method": "Our DFT code repeated the stable states in r²SCAN as single points on VASP's structures and spins, with its own PAW files and its own energies of the elements. It then searched each for a lower electronic state, with the spin free and the atoms held. The structures, the band edges, any change in a larger supercell and any hydrogen-like estimate are taken from the first calculation, so those aren't checked.", "formation_energy_from_the_elements_in_mid_gap": {"VASP_eV": 5.2, "dft_eV": 5.18, "difference_as_percent": -0.4}, "search_by_charge": {"0": "It found no state more than 0.05 eV lower."}}}, "HSE06": {"method": {"name": "HSE06 supercell at one k-point, with the atoms relaxed from where r²SCAN left them after a search in PBEsol, and corrected for its size, with r²SCAN's changes of energy in a larger supercell of 128 atoms at four k-points", "program": "Our DFT code, after the semilocal runs in VASP 6.6.1, with our own scripts for the search, the relaxations and the size correction", "known_error": "As it's run here, against 9 measured levels of interstitials (all in Si or Ge), this method was 0.13 eV off on average, or 12% of the gap (28% at worst), where guessing mid-gap is 26% off. Any that it didn't find in the gap (2) count as at its edge. That missed our pass mark, since it lacked over a fifth of the levels. It gave no value for 1 more. For impurities of all sorts it missed our pass mark in Ge, since it lacked over a fifth of the levels and it often mistook the change from one guest to another: 30 levels were 24% of the gap off on average, and mostly too high. The tests of the method as it's run here weren't blind: the calculation, and our rules for which values count, were refined after results on those cases had been seen, though nothing was fitted to them."}, "values": {"host_band_gap_eV": 0.76, "stable_charges": [0], "transition_levels": []}}, "DD-RSH-CAM": {"method": {"name": "DD-RSH-CAM supercell at one k-point, with the atoms relaxed from where r²SCAN left them after a search in PBEsol, and corrected for its size, with r²SCAN's changes of energy in a larger supercell of 128 atoms at four k-points", "program": "Our DFT code, after the semilocal runs in VASP 6.6.1, with our own scripts for the search, the relaxations and the size correction", "known_error": "As it's run here, against 9 measured levels of interstitials (all in Si or Ge), this method was 0.23 eV off on average, or 20% of the gap (54% at worst), and mostly too high, where guessing mid-gap is 26% off. Any that it didn't find in the gap (2) count as at its edge. That missed our pass mark, since it lacked over a fifth of the levels. It gave no value for 1 more. For impurities of all sorts it missed our pass mark in Ge, since it lacked over a fifth of the levels and it often mistook the change from one guest to another: 30 levels were 23% of the gap off on average, and mostly too high. The tests of the method as it's run here weren't blind: the calculation, and our rules for which values count, were refined after results on those cases had been seen, though nothing was fitted to them."}, "values": {"host_band_gap_eV": 0.71, "stable_charges": [0], "transition_levels": []}}}, "agreement": "The functionals r²SCAN, HSE06 and DD-RSH-CAM agree that this defect stays neutral, with no donor or acceptor level. These results aren't independent: the hybrids start from r²SCAN's structures and spins, or from each other's, and try no other charge, and r²SCAN takes HSE06's band edges.", "formation_energy_from_the_elements_in_mid_gap": {"about": "The guest comes from its element at 0 K, and any atom that it replaces returns to its own, so no compound limits their chemical potentials. The Fermi level is in the middle of HSE06's gap, and each method has its own lowest charge there. The elements have r²SCAN's structures and magnetic orders in each method, but for weak moments and moves worth under 0.05 eV, and any change that r²SCAN found in a larger supercell is added in each. Unless it's noted otherwise, the r²SCAN and rev-vdW-DF2 values are VASP's, shifted by our DFT code's difference from it on single points in r²SCAN. The HSE06 value comes from the same code and supercells as its levels, with no dispersion forces. The rev-vdW-DF2 value comes from single points in VASP on r²SCAN's structures and spins, at each charge within 0.5 eV of the lowest in r²SCAN. HSE06's and rev-vdW-DF2's formation energies haven't been checked against measurements.", "r²SCAN": {"program": "VASP, shifted towards our DFT code", "charge": 0, "energy_eV": 5.18}, "HSE06": {"program": "our DFT code", "charge": 0, "energy_eV": 5.26, "by_charge_with_fermi_level_at_valence_band_top_eV": {"0": 5.26}}, "rev-vdW-DF2": {"program": "VASP, shifted towards our DFT code", "charge": 0, "energy_eV": 4.72}, "agreement": {"on_the_sign": "they agree", "spread_eV": 0.54, "spread_as_percent_of_the_mean_size": 11}}, "explaining_quantities": {"about": "These are for the first supercell, and the charges that came out stable, except those whose energy is only an estimate. Each functional relaxes from the last one's structure, and stops once it's predicted to gain under 8 meV more (16 in r²SCAN, after its first step), so distances may be a few hundredths of an Å off its own minimum, or still the last one's. One k-point can split bonds that should be equal, by as much as 6% for a soft centre in a narrow gap, and so a splitting of that size doesn't show a real distortion. A guest's move off its site may be false too. Orbitals are Kohn–Sham ones at the supercell's one k-point, which misses the band edges, and count from that functional's own valence-band top with no correction for the cell's charge, so they aren't transition levels. The nearest atoms needn't all be bonded.", "host_band_edges_on_r²SCAN's_structure_with_the_mean_potentials_aligned": {"r²SCAN": {"valence_band_top_eV": 0.0, "conduction_band_bottom_eV": 0.39}, "HSE06": {"valence_band_top_eV": -0.14, "conduction_band_bottom_eV": 0.62}}, "host_static_permittivity_in_r²SCAN_principal_values": [17.6, 17.6, 17.6], "r²SCAN": {"moments_and_shares": "within VASP's atomic spheres", "by_charge": {"0": {"no_atom_moved_in_this_functional": true, "nearest_atoms_Å": {"Ge": [2.63, 2.63, 2.63, 2.63, 2.9, 2.9, 2.9, 2.9, 2.9, 2.91]}, "largest_move_of_a_host_atom_Å": 0.19, "the_cell's_moment_μB": 0, "highest_filled_orbital": {"eV": -0.21, "percent_on_the_guest": 0}, "lowest_empty_orbital": {"eV": 1.06, "percent_on_the_guest": 0}}}}, "HSE06": {"moments_and_shares": "Hirshfeld's and Voronoi's, in our DFT code", "by_charge": {"0": {"no_atom_moved_in_this_functional": true, "nearest_atoms_Å": {"Ge": [2.63, 2.63, 2.63, 2.63, 2.9, 2.9, 2.9, 2.9, 2.9, 2.91]}, "largest_move_of_a_host_atom_Å": 0.19, "the_cell's_moment_μB": 0, "highest_filled_orbital": {"eV": -0.29, "percent_on_the_guest": 1}, "lowest_empty_orbital": {"eV": 1.45, "percent_on_the_guest": 0}}}}, "DD-RSH-CAM": {"moments_and_shares": "Hirshfeld's and Voronoi's, in our DFT code", "by_charge": {"0": {"no_atom_moved_in_this_functional": true, "nearest_atoms_Å": {"Ge": [2.63, 2.63, 2.63, 2.63, 2.9, 2.9, 2.9, 2.9, 2.9, 2.91]}, "largest_move_of_a_host_atom_Å": 0.19, "the_cell's_moment_μB": 0, "highest_filled_orbital": {"eV": -0.25, "percent_on_the_guest": 1}, "lowest_empty_orbital": {"eV": 1.32, "percent_on_the_guest": 1}}}}}, "structure": {"host": {"relaxed_in": "r²SCAN", "relaxed_by": "our DFT code", "origin_choice": 2, "cell": {"a": 5.676}, "sites": [["Ge", "8a", 0.125, 0.125, 0.125]], "starting_structure": "a measured one from the Crystallography Open Database"}, "defect_in_r²SCAN": {"supercell_vectors_Å": [[8.515, -8.515, 0.0], [8.515, 0.0, 8.515], [0.0, -8.515, 8.515]], "the_16_nearest_atoms_from_the_guest_by_charge_Å": {"0": [["Ge", 1.51, -1.51, 1.54], ["Ge", -1.51, 1.51, 1.53], ["Ge", -1.53, -1.53, -1.51], ["Ge", 1.52, 1.52, -1.51], ["Ge", 0.0, 0.0, -2.9], ["Ge", 0.01, 2.9, 0.01], ["Ge", 2.9, 0.01, 0.01], ["Ge", -0.01, -2.9, 0.01], ["Ge", -2.9, -0.01, 0.01], ["Ge", 0.0, 0.0, 2.91], ["Ge", -1.43, 1.42, -4.26], ["Ge", 1.42, -1.43, -4.26], ["Ge", 4.27, -1.42, -1.4], ["Ge", -4.27, 1.42, -1.4], ["Ge", 1.42, -4.28, -1.4], ["Ge", -1.42, 4.27, -1.4]]}}}, "notes": {"on all the methods": ["Charges from +2 to −2 were calculated, in a supercell of 54 atoms whose images lie 12.0 Å apart. There, at one mean-value k-point, away from Γ, VASP relaxed 20 defect structures with PBEsol, and then, with r²SCAN, the best at each charge that the defect held. A relaxation stops, often at its first step in the second functional, once it is predicted to gain under 4 meV more in the first or 8 meV in the second (16 after its first step), and that gain is counted. One that runs out of steps may have up to 50 meV left. The size correction (after Kumagai and Oba) uses a static permittivity of 17.6. Across a direct gap of only 0.35 eV that permittivity may be too large, and so the correction too small. Of the structures in PBEsol, 12 began from random places, at a charge of 0. Where PBEsol left other forms near the best there, the lowest few were relaxed in r²SCAN too. That stage found no clearly lower state that is counted.", "At a charge of 0, it has 10 Ge at 2.63 to 2.91 Å.", "Only its likeliest places and some random ones were calculated, so a lower one may have been missed.", "A guest that takes a host atom's site, and leaves that atom between the others, can count as this defect too, but the search often misses such forms. The values aren't compared with those of the two as separate defects, which may cost less.", "Only the nearest neighbours are listed, so longer bonds may be left out.", "Every value leaves out spin–orbit coupling, which in r²SCAN narrows the host's gap by 0.09 eV (26%).", "The host was relaxed with its symmetry kept. On a coarser k-mesh that both codes took, VASP's gap with the supercell's PAW files differs from our DFT code's in HSE06 by −0.033 eV (−4.3%), and in DD-RSH-CAM by −0.028 eV (−4.0%).", "DD-RSH-CAM's share of exact exchange comes from the electronic permittivity in r²SCAN, and wasn't made self-consistent. Fitted to the screening in the random-phase approximation on r²SCAN's bands, its inverse range is 1.20 Å⁻¹.", "On r²SCAN's lattice Ge's conduction-band bottom lies at Γ in r²SCAN, and in HSE06 the valleys at Γ and L are level to within 0.01 eV. A shallow donor's estimate takes the mass at Γ, which is much lighter, so it is too shallow.", "The search can still miss a lower structure. In 91 settled defects of a random sample, twelve further random starting structures at each charge that they held lowered the least energy at some Fermi level by over 0.1 eV in 11, in r²SCAN's first supercell. The median of those falls was 0.4 eV (17% of the gap), and the largest 1.9 eV. Counting unstable charges too, 27 of 424 states fell by over 0.1 eV. This record's values include no such further random structures.", "To scale any error here, 0.1 eV is 13% of this crystal's gap in HSE06. The tests and other runs of ours that the methods' notes cite mostly used earlier builds of the programs."], "on r²SCAN": ["Aligned by the mean electrostatic potential, HSE06's valence-band top lies 0.14 eV below r²SCAN's, and its conduction-band bottom 0.23 eV above r²SCAN's, whose gap is 0.39 eV with the supercell's settings. Unless it is said below, a deep level stays put while those edges move, so its depth changes by that edge's shift.", "With r²SCAN, VASP also relaxed the states that are stable or nearly so in a larger supercell, of 128 atoms whose images lie 16.1 Å apart, and corrected them likewise. That changed their energies by −0.12 eV at 0. In that cell they and the perfect crystal were last relaxed with four k-points in place of one, which by itself changed their energies by up to 0.01 eV. The results include those changes, while the structures are the first cell's. Any other charge takes the change of the nearest one that was repeated. Counting from the valence-band top, the first cell alone gave no level in the gap. A still larger cell might move the formation energy by up to as much again, either way.", "The defect is neutral at every Fermi level, with no level in the gap.", "The chemical potentials rest on energies at 0 K in r²SCAN, by our DFT code, of the elements, the host and any competing phases, each relaxed within its symmetry and searched for lower magnetic states in small cells. Those phases were picked from lists of known and predicted crystals by earlier calculations and learned potentials' estimates, so one may have been missed. Unmeasured cells that seem to be only the host with a little of the guest weren't counted."], "on HSE06": ["Our DFT code then relaxed the perfect cell and one of the defect's structures in HSE06, on the same lattice. The perfect cell's atoms hardly moved. The valence-band top is the perfect cell's highest level, moved by HSE06's step from its k-point to the true top, and the gap of 0.8 eV is HSE06's by our DFT code.", "At each structure's end our DFT code searched for a lower electronic state, with the net spin free. The atoms were held in that search, so it can miss a state that is lower only once they have moved. For the states that count it found none more than 0.03 eV lower.", "With r²SCAN, VASP also relaxed the states that are stable or nearly so in a larger supercell, of 128 atoms whose images lie 16.1 Å apart, and corrected them likewise. That changed their energies by −0.12 eV at 0. In that cell they and the perfect crystal were last relaxed with four k-points in place of one, which by itself changed their energies by up to 0.01 eV. HSE06 wasn't run in that cell, and its energies at those charges are given the same changes. Any other charge takes the change of the nearest one that was repeated.", "The defect is neutral at every Fermi level, with no level found in the gap. No positive state was found to be stable in the gap. No negative state was found to be stable in the gap.", "Counting from the valence-band top, the study from r²SCAN's energies, in the same gap, has no level in the gap.", "The defect's own relaxation in HSE06 gained 0.00 eV at 0."], "on DD-RSH-CAM": ["Our DFT code then relaxed the perfect cell and one of the defect's structures in DD-RSH-CAM, on the same lattice. The perfect cell's atoms hardly moved. The valence-band top is the perfect cell's highest level, moved by DD-RSH-CAM's step from its k-point to the true top, and the gap of 0.7 eV is DD-RSH-CAM's by our DFT code. DD-RSH-CAM's share of exact exchange falls from 100% at short range to 6% at long range, which is the inverse of the crystal's electronic permittivity, and is half way between at 0.4 Å.", "At each structure's end our DFT code searched for a lower electronic state, with the net spin free. The atoms were held in that search, so it can miss a state that is lower only once they have moved. For the states that count it found none more than 0.03 eV lower.", "With r²SCAN, VASP also relaxed the states that are stable or nearly so in a larger supercell, of 128 atoms whose images lie 16.1 Å apart, and corrected them likewise. That changed their energies by −0.12 eV at 0. In that cell they and the perfect crystal were last relaxed with four k-points in place of one, which by itself changed their energies by up to 0.01 eV. DD-RSH-CAM wasn't run in that cell, and its energies at those charges are given the same changes. Any other charge takes the change of the nearest one that was repeated.", "The defect is neutral at every Fermi level, with no level found in the gap. No positive state was found to be stable in the gap. No negative state was found to be stable in the gap.", "Counting from the valence-band top, the study from r²SCAN's energies, in HSE06's gap of 0.8 eV, has no level in the gap.", "The defect's own relaxation in DD-RSH-CAM gained 0.00 eV at 0."]}, "run_times": ["HSE06 single point, with a search for lower states, in our DFT code (54 atoms): 157 s on 8 vCPUs (AMD EPYC).", "HSE06 relaxation, with a search for lower states, in our DFT code (54 atoms): 9 s on one H200.", "HSE06 band edges of the host in our DFT code (2 atoms): 3 s on 16 vCPUs (AMD EPYC).", "HSE06 relaxation, with a search for lower states, in our DFT code (55 atoms): 203 s on 8 vCPUs (Intel Xeon).", "DD-RSH-CAM single point, with a search for lower states, in our DFT code (54 atoms): 198 s on 8 vCPUs (AMD EPYC).", "DD-RSH-CAM relaxation, with a search for lower states, in our DFT code (54 atoms): 18 s on one H200.", "DD-RSH-CAM band edges of the host in our DFT code (2 atoms): 4 s on 16 vCPUs (AMD EPYC).", "DD-RSH-CAM relaxation, with a search for lower states, in our DFT code (55 atoms): 471 s on 8 vCPUs (Intel Xeon).", "HSE06 single point of a reference in our DFT code (1 atoms): 5 s on 8 vCPUs (AMD EPYC).", "r²SCAN single point, with a search for lower states, in our DFT code, 2 runs (54 to 55 atoms): 27 to 70 s each on 8 vCPUs (AMD EPYC).", "r²SCAN single point of a reference in our DFT code (1 atoms): 5 s on 8 vCPUs (AMD EPYC)."]}